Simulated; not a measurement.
{"formula": "Hf3NbRu4", "space_group": "Pmmm", "property": "Mössbauer parameters", "of": {"nucleus": "99Ru"}, "method": {"name": "r²SCAN", "program": "dft", "known_error": "In our tests its isomer shifts missed 11 measured ones by 0.06 mm/s on average, of a range of 1.9."}, "notes": ["The parameters are for atoms at rest. Velocities are for the γ ray of 89.4 keV. The coupling is eQVzz, for the excited level's tabulated quadrupole moment Q of +231 mb (Stone, IAEA, INDC(NDS)-0833, 2021). A site's number counts its element's sites in the structure's order.", "The isomer shift is against Ru metal, from the density at the nucleus by a straight line that is fitted to the measured shifts of 11 sites. Four of those are complex ions, which we calculated in salts of our own choice. We haven't compared this nucleus's calculated couplings with measured ones.", "Spin–orbit coupling is left out, which can move the gradients at and beside Hf. In our tests it moved some heavy elements' by next to nothing, and Bi's in Bi₂Se₃ by over half."], "caution": "Some of these results are doubtful; see the notes after them.", "structure": {"cell": {"a": 3.21, "b": 4.544, "c": 9.079}, "sites": [["Hf", "1a", 0, 0, 0], ["Hf", "2r", 0, 0.5, 0.2524], ["Nb", "1c", 0, 0, 0.5], ["Ru", "1f", 0.5, 0.5, 0], ["Ru", "1h", 0.5, 0.5, 0.5], ["Ru", "2s", 0.5, 0, 0.254]], "relaxed_in": "r²SCAN", "starting_structure": "a calculated one from the Alexandria database"}, "values": {"sites": {"Ru1": {"isomer_shift_mm_per_s": -0.1, "quadrupole_coupling_mm_per_s": -0.14, "Vzz_1e21_V_per_m2": -1.82, "asymmetry": 0.08, "Vzz_axis": "along a"}, "Ru2": {"isomer_shift_mm_per_s": -0.05, "quadrupole_coupling_mm_per_s": -0.16, "Vzz_1e21_V_per_m2": -2.03, "asymmetry": 0.09, "Vzz_axis": "along b"}, "Ru3": {"isomer_shift_mm_per_s": -0.07, "quadrupole_coupling_mm_per_s": -0.03}}, "mean_isomer_shift_mm_per_s": -0.07}, "ground_state": {"method": "r²SCAN", "program": "dft", "energy_above_hull_meV_per_atom": 28, "magnetic_order": "none"}, "notes_on_the_results": {"notes": ["At Ru1, a coarser mesh of k-points changes the quadrupole coupling by 0.01 mm/s.", "At Ru3, a coarser mesh of k-points changes the quadrupole coupling by 0.01 mm/s.", "So its gradient, in 10²¹ V/m², isn't given as a value: Vzz = −0.37 along c and η = 0.88.", "By Löwdin's projections, Ru1's d orbitals hold 7.42 electrons, and dxy + dx²−y² − (dxz + dyz)/2 − dz² is −0.01, with z along the axis of Vzz; Ru2's d orbitals hold 7.36 electrons, and dxy + dx²−y² − (dxz + dyz)/2 − dz² is +0.06, with z along the axis of Vzz; Ru3's d orbitals hold 7.39 electrons, and dxy + dx²−y² − (dxz + dyz)/2 − dz² is +0.04, with z along the axis of Vzz. These counts move charge from anions to cations, so they compare only between sites with like neighbours, and to about 0.03 electron. A positive imbalance makes Vzz more positive, but uneven p orbitals, which aren't counted, often outweigh it."]}, "run_times": {"this_property": ["r²SCAN single point with electric field gradients, 2 runs (8 atoms): 23 s (1,400 k-points) and 31 s (2,964 k-points) on 16 vCPUs (AMD EPYC).", "r²SCAN single point (8 atoms, 640 k-points): 49 s on 4 vCPUs (AMD EPYC).", "Together these used 18 vCPU-minutes."]}}